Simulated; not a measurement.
{"formula": "AgSb4", "space_group": "P2_1/c", "property": "Bader charges", "method": {"name": "r²SCAN+rVV10, with Bader's analysis of the density", "program": "our DFT code", "known_error": "In our tests on over 100 crystals, our DFT code's and VASP's mean charges of an element differed by 0.01 e in the median, and by about 0.3 e at most, in perchlorates, where our DFT code's match a calculation with all the electrons."}, "notes": ["A Bader charge is not an oxidation state: in a salt it's usually smaller, and in an alloy it also counts how the atoms share the space.", "Our own script averages the atoms' charges, and gives any maximum of the density on a bond between two like atoms of a non-metal or metalloid to those atoms.", "Electrons between the atoms, as in an electride, count as an atom's unless the density has a maximum there.", "The values leave out spin–orbit coupling."], "structure": {"cell": {"a": 5.976, "b": 5.999, "c": 8.319, "beta": 99.95}, "sites": [["Ag", "2a", 0, 0, 0], ["Sb", "4e", 0.1979, 0.1916, 0.7478], ["Sb", "4e", 0.3759, 0.6613, 0.0755]], "relaxed_in": "r²SCAN+rVV10", "starting_structure": "a calculated one from the Alexandria database"}, "values": {"mean_charges_e": {"Ag": -0.07, "Sb": 0.02}, "mean_basin_volumes_Å3": {"Ag": 21.6, "Sb": 31.3}}, "ground_state": {"method": "r²SCAN+rVV10", "program": "our DFT code", "energy_above_hull_meV_per_atom": 95, "magnetic_order": "none"}, "run_times": {"this_property": ["Our DFT code, r²SCAN+rVV10 single point with Bader charges (10 atoms, 324 k-points): 18 s on 16 vCPUs (AMD EPYC)."]}}